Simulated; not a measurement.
{"material": "amorphous Sc₀.₇Mg₀.₃O₁.₃₅ on GaN", "family": "amorphous insulators on GaN and silicon carbide", "design": {"channel": "GaN", "host": "Sc", "guest": "Mg", "share": 0.3, "nitrogen": 0}, "what": "band alignment of amorphous Sc₀.₇Mg₀.₃O₁.₃₅ on GaN(0001)", "method": "The line-up is the mean of 9 stacks in r²SCAN, and the insulator's edges are the median of 6 vibrating cells in dielectric-dependent PBE0. All were quenched with the learned potential PET-MAD. The channel's edges are HSE06's, with spin–orbit coupling. The code is our DFT code, but for the channel's lattice and spin–orbit shift and the permittivity, which are VASP's. The interfaces are abrupt, with no interlayer. A stack has a gap if r²SCAN gives it over 0.3 eV at its one k-point. The others are averaged in, and the barriers are unsound if they are the majority. VASP is version 6.6.1, in our patched build r9 for the channel, and our patched build r10 for the permittivity. Stacks and cells of the glass are tested by their structures, with limits of our own, and those that fail are left out of the means. A stack fails if no chain of bonds leads through its insulator, if it holds a molecule of N₂, or if it partly crystallised. A cell of the glass fails for either of the last two reasons, and also counts as partly crystallised if neighbouring cations' bond-order vectors q₆ overlap by over 0.5 on average. One with a bond between two anions is also run in r²SCAN on 2×2×2 k-points, and fails unless it has a gap of at least 0.5 eV there. Any that fail several tests are counted under only one. The method's own check against measurements was made without these tests. PET-MAD gives forces in two ways, as the gradient of its energy and by a quicker direct prediction, which needn't agree with it. The glass alone was quenched with the gradient. The stacks, and the glasses in the method's own check against measurements, were quenched with the direct forces. On average, the middles of the stacks' films are 81% as dense as the glass. The optical permittivity is from r²SCAN in VASP.", "check_against_measurements": {"summary": "Barriers for holes were compared with 18 photoemission values from three groups, mostly of simple oxides on GaN. A change of insulator within one group's values was 0.63 eV off, against 1.03 eV for predicting no change, but among the metal oxides alone it was hardly better than predicting no change. Barriers for electrons failed the same check (1.6 eV off, no better than no change), and oxynitrides, the interface's own dipole and the other properties are unchecked.", "properties": {"barrier for holes": {"bar": "missed, with an error in a change of 0.63 eV, where 0.5 was allowed and predicting no change gives 1.03", "least_change_taken_as_resolved": "0.65 eV"}}, "failed": {"barrier for electrons": "an error in a change of 1.63 eV, against a bar of 0.50 and 1.60 for predicting no change"}}, "known_limit": "Against 12 measured cases on GaN and SiC, ten of this method's conduction edges were within about 0.8 eV, as often high as low. MgO's was about 3 eV too low, and that of an oxide of Al and Ti 1.5 eV too high. So a change in the barrier for electrons between insulators was no better than predicting none.", "caveats": ["By our own rule, a cell is partly crystallised if its cations' strongest Bragg peak is over half a perfect crystal's. Glassy ones have 0.15 to 0.4 of it, and some lie between.", "The hybrid's gaps of these glasses can miss those of real films by about 2 eV either way. Silica's is 9.9 eV against a measured 8.9 (Afanas'ev and Stesmans, 2000), and MgO's barriers on GaN are 2.3 eV for holes and 0.1 for electrons, against a measured 1.2 and 2.8 (Supardan and colleagues, 2019)."], "percent_of_stacks_with_a_gap": null, "channel_gap_ev": 3.154, "values": {"electron_barrier_ev": null, "hole_barrier_ev": null, "insulator_gap_ev": 6.008, "density_g_cm3": 3.499, "optical_permittivity": 3.841}, "standard_errors_of_sampling": {"electron_barrier_ev": null, "hole_barrier_ev": null, "insulator_gap_ev": 0.06, "density_g_cm3": 0.015, "optical_permittivity": 0.017}, "tests_of_the_structures": {"stacks": {"calculated": 10, "passed": 9, "partly_crystallised": 1}, "cells_of_the_glass": {"calculated": 6, "passed": 6}}, "definitions": "The barrier for holes is the channel's valence edge less the insulator's, and that for electrons is the insulator's conduction edge less the channel's. By our own rule, the glass's valence edge passes over one filled level for every 20 anions, which in oxides usually puts it 0.2 to 0.7 eV under the highest, and with nitrogen can put it further. Its conduction edge passes over up to as many empty levels that are spread over fewer than ten atoms.", "notes_on_the_results": {"why_null": "Values of percent_of_stacks_with_a_gap, electron_barrier_ev and hole_barrier_ev that aren't known to be sound are left out."}, "run_times": ["r²SCAN and HSE06 on the channel's crystal in our DFT code (4 atoms): 11 s on 16 vCPUs (Intel Xeon).", "melt and quench of the insulator on the channel with PET-MAD, 10 runs (297 atoms): 873 to 1,787 s each on 16 vCPUs (AMD EPYC, Intel Xeon).", "r²SCAN relaxation of the stack in our DFT code, 10 runs (387 atoms): 473 to 707 s each on 16 vCPUs (Intel Xeon).", "melt, quench and vibrations of the glass with PET-MAD, on its energy's gradient, 6 runs (113 atoms): 3,272 to 5,153 s each on 4 vCPUs (AMD EPYC, Intel Xeon).", "r²SCAN relaxation of the glass in our DFT code, 6 runs (113 atoms): 91 to 219 s each on 16 vCPUs (AMD EPYC).", "levels of the glass in our DFT code, once with HSE06 and twice with dielectric-dependent PBE0, 6 runs (113 atoms): 243 to 772 s each on 16 vCPUs (AMD EPYC, Intel Xeon)."]}